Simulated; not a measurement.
{"formula": "CsLiSnSe2", "space_group": "C2/m", "property": "refractive index and optical absorption", "method": {"name": "r²SCAN+rVV10 by independent particles, moved to HSE06's gap, without excitons, local fields, phonons or spin–orbit coupling", "program": "dft", "known_error": "In our tests on 54 crystals with direct gaps over 1.2 eV, it missed the refractive index measured below the gap by 3% on average, while Abbe numbers were about a quarter too high, and absorption near the edge was often only half the measured."}, "notes": ["The onsets share the error of HSE06's gap. In our tests on 150 semiconductors to which it gave 1 to 4 eV, HSE06 missed the measured gap by 0.3 eV on average, and was up to about 1 eV too narrow in ionic ones.", "Coordinates of k are in the reciprocal axes of the conventional cell.", "The remaining notes are on the crystal's structure and ground state.", "The gap in r²SCAN+rVV10 is typically 20 to 30% too narrow, by our tests."], "caution": "Some of these results are doubtful; see the notes after them.", "values": {"refractive_index_at_long_wavelengths": 2.27, "electronic_permittivity": 5.15, "refractive_index_at_589_nm": 2.49, "refractive_index_at_589_nm_by_polarisation": {"at 36° from a": 2.38, "along b": 2.54, "at 32° from c": 2.56}, "birefringence_at_long_wavelengths": 0.116, "birefringence_at_589_nm": 0.181, "abbe_number": null, "onset_of_direct_absorption_at_1_per_μm_eV": 1.97, "onset_above_band_gap_eV": 0.09, "onset_of_direct_absorption_at_10_per_μm_eV": 3.06, "direct_absorption_at_589_nm_per_μm": 1.5, "efficiency_of_an_ideal_solar_cell_0.5_μm_thick_by_direct_absorption_percent": 20.9}, "structure": {"cell": {"a": 15.865, "b": 4.239, "c": 9.85, "beta": 93.32}, "sites": [["Cs", "4i", 0.1465, 0, 0.3062], ["Li", "4i", 0.2015, 0, 0.9297], ["Sn", "4i", 0.4307, 0, 0.234], ["Se", "4i", 0.163, 0, 0.6727], ["Se", "4i", 0.3629, 0, 0.9858]], "relaxed_in": "r²SCAN+rVV10", "starting_structure": "a calculated one from the Alexandria database"}, "ground_state": {"method": "r²SCAN+rVV10", "program": "dft", "energy_above_hull_meV_per_atom": 73, "magnetic_order": "none"}, "notes_on_the_results": {"notes": ["Every transition is moved up by 0.34 eV, which makes the least direct gap 1.88 eV, as in HSE06. That is also its band gap.", "The transition across r²SCAN+rVV10's least direct gap, at the zone-boundary point k = (1, 0, 0), is allowed: its Kane energy 2|p|²/m is 1.02 eV, as a mean over polarisations.", "Some polarisation reaches 1 per μm at 1.89 eV, and at 2.77 eV all of them do, a spread of 0.88 eV. The first polarisation lies at 18° from a and the last at 41° from a, 59° apart.", "Up to 9 eV, the mean ε₂, smoothed by 0.1 eV, has a peak of 7.1 at 5.2 eV.", "Light of 589 nm lies above the direct gap, so the index there is the real part of a complex one, which we haven't tested and which can change fast with the wavelength. The mean index rises by 0.1092 from 656 to 486 nm, for an Abbe number of 13.7, which doesn't count, since the crystal absorbs at or near those wavelengths.", "Sunlight (AM1.5G) offers 17.6 mA/cm² above the band gap of 1.88 eV, of which a film 500 nm thick on a mirror, with no reflection at its front, absorbs 14.5. With only the radiative loss of a perfect absorber with that gap, a film's efficiency would be 20.9%."]}, "run_times": {"this_property": ["HSE06 single point with band energies (10 atoms, 36 k-points, bands at 3 k-points): 32 s on 16 vCPUs (Intel Xeon).", "r²SCAN+rVV10 single point with independent-particle optics (10 atoms, 60 k-points, 116 bands, k·p interpolation between the k-points): 80 s on 4 vCPUs (Intel Xeon).", "r²SCAN+rVV10 single point with independent-particle optics (10 atoms, 60 k-points, 1 k-point for the optics, 21 empty bands): 62 s on 4 vCPUs (Intel Xeon).", "Together these used 18 vCPU-minutes."]}}